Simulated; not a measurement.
{"formula": "Co3(C2O4)(SeO3)2", "space_group": "C2/m", "property": "magnetic ordering temperature, exchange couplings and magnons", "method": {"name": "r²SCAN+U (U = 2.3 eV on Co) fit to collinear orders' energies, with a classical Monte Carlo", "program": "The DFT code and UppASD 6.0.2", "known_error": "On oxides and fluorides with a U it was mostly too low, and came within a quarter of the measured ordering temperature for 7 of 9 in our first test but only 1 of 11 in a second, where it gave 0.1 to 2 times the measured one, and it was far too high for a ferromagnetic iodide."}, "notes": ["These values belong to the calculated collinear order, which may well not be the real one, and another order would have others.", "The couplings are from the energies of collinear orders, with the relaxed crystal held. 24 runs were made, in cells of up to 34 atoms. The k-meshes have 24 to 48 points.", "The model leaves out anisotropy, which can hold a collinear order against a small gain.", "The Curie–Weiss temperature is much rougher than an ordering temperature, and can have the wrong sign where couplings compete.", "A coupling's neighbours are the number of such pairs that an atom of its first site has, on average.", "With the same couplings, quantum spins S would have mean-field and Curie–Weiss temperatures (S + 1)/S times as large as these classical ones.", "With a U the couplings and magnons may still be too strong. Classical spins order too low, which can hide that in the temperature.", "An element's sites are numbered as they come in the structure.", "The remaining notes are on the crystal's structure and ground state.", "In our tests on oxides, the gap in r²SCAN with a U missed measured ones by 0.5 eV on average, and was about as often too wide as too narrow.", "r²SCAN+U can choose the wrong magnetic order, or give one to a crystal that really has none."], "caution": "Some of these results are doubtful; see the notes after them.", "values": {"neel_temperature_K": null, "mean_field_temperature_K": null, "curie_weiss_temperature_K": -59, "model_keeps_the_order": false, "magnon_bandwidth_meV": null, "mean_spins_with_what_they_induce_μB": {"Co1": 3.0, "Co2": 3.0}, "chief_couplings": [{"pair": "Co2–Co2", "distance_Å": 3.37, "neighbours": 1, "spins": "opposed", "J_meV": -1.51}, {"pair": "Co2–Co2", "distance_Å": 4.76, "neighbours": 2, "spins": "half opposed", "J_meV": -0.27}, {"pair": "Co2–Co2", "distance_Å": 5.59, "neighbours": 1, "spins": "opposed", "J_meV": -2.71}, {"pair": "Co2–Co2", "distance_Å": 5.65, "neighbours": 4, "spins": "half opposed", "J_meV": -0.52}, {"pair": "Co2–Co2", "distance_Å": 6.53, "neighbours": 2, "spins": "opposed", "J_meV": -2.1}, {"pair": "Co1–Co2", "distance_Å": 3.67, "neighbours": 4, "spins": "half opposed", "J_meV": -2.81}, {"pair": "Co1–Co2", "distance_Å": 3.71, "neighbours": 2, "spins": "opposed", "J_meV": -0.64}, {"pair": "Co1–Co2", "distance_Å": 5.86, "neighbours": 2, "spins": "parallel", "J_meV": 0.3}]}, "structure": {"cell": {"a": 9.212, "b": 6.532, "c": 7.818, "beta": 117.24}, "sites": [["Co", "2a", 0, 0, 0], ["Co", "4i", 0.3085, 0, 0.8186], ["C", "4i", 0.043, 0, 0.4345], ["Se", "4i", 0.3414, 0, 0.2575], ["O", "4i", 0.0508, 0, 0.7444], ["O", "4i", 0.1953, 0, 0.5161], ["O", "4i", 0.4418, 0, 0.1219], ["O", "8j", 0.197, 0.1882, 0.1527]], "relaxed_in": "r²SCAN+U (U = 2.3 eV on Co)", "starting_structure": "a calculated one from the Materials Project"}, "ground_state": {"method": "r²SCAN+U", "program": "dft", "energy_above_hull_meV_per_atom": 102, "magnetic_order": "antiferromagnetic"}, "notes_on_the_results": {"notes": ["They are fitted to E = −Σ J e·e over pairs of unit vectors, so a positive J favours parallel spins. There are 14 couplings, out to 7.3 Å, which take in those of longer bonds. Of the couplings, 6 are too small to tell from none, and taken as none. The fit misses the energies by 0.11 meV per spin, where those energies span 11 meV per spin.", "All of one atom's couplings add up to: Co1 +1.89, Co2 +9.36 meV. In such a sum each counts as positive where it favours this order. In the model, parallel spins lie 11 meV per spin above this order, with the structure held.", "Cooled in UppASD, the model ends in a spiral or canted state, 0.49 meV per spin below this order. That gain is 12.5% of the cooled state's energy. In that state the Co1–Co2 pairs at 3.67 Å that are parallel in this order have a mean cosine of −0.75, and the Co1–Co2 pairs at 3.67 Å that are opposed in this order have a mean cosine of −0.34.", "In a classical Monte Carlo (UppASD) the cooled state orders at 13 K, against 33 K in mean field. Since that state isn't the collinear order that was calculated, neither of its temperatures is given as a value."]}, "run_times": {"this_property": ["r²SCAN+U single point, 21 runs (34 atoms, spin-polarised): from 11 s to 27 s (both of those: 24 k-points) on 16 vCPUs, summing to 5.8 min.", "r²SCAN+U single point, 3 runs (17 atoms, 48 k-points, spin-polarised): 18 to 31 s each on 4 vCPUs (AMD EPYC), summing to 72 s.", "UppASD, classical Heisenberg Monte Carlo temperature scan with the model's ground state (6 spins and 36 couplings per cell, supercells of some thousands of spins): 35 s on 16 vCPUs (AMD EPYC).", "Together these used 1.8 vCPU-hours."]}}